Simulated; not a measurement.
{"formula": "Y2Pt9Zn", "space_group": "P4/mmm", "property": "Bader charges", "method": {"name": "r²SCAN, with Bader's analysis of the density", "program": "our DFT code", "known_error": "In our tests on over 100 crystals, our DFT code's and VASP's mean charges of an element differed by 0.01 e in the median, and by about 0.3 e at most, in perchlorates, where our DFT code's match a calculation with all the electrons."}, "notes": ["Sites are numbered by element in the order of the structure's list, and are given only where an element's atoms differ by 0.05 e or more.", "A Bader charge is not an oxidation state: in a salt it's usually smaller, and in an alloy it also counts how the atoms share the space.", "Our own script averages the atoms' charges, and gives any maximum of the density on a bond between two like atoms of a non-metal or metalloid to those atoms.", "Electrons between the atoms, as in an electride, count as an atom's unless the density has a maximum there.", "The values leave out spin–orbit coupling."], "structure": {"cell": {"a": 4.054, "c": 11.972}, "sites": [["Y", "2g", 0, 0, 0.3268], ["Pt", "1c", 0.5, 0.5, 0], ["Pt", "2e", 0, 0.5, 0.5], ["Pt", "2h", 0.5, 0.5, 0.3268], ["Pt", "4i", 0, 0.5, 0.1527], ["Zn", "1a", 0, 0, 0]], "relaxed_in": "r²SCAN", "starting_structure": "a calculated one from the Alexandria database"}, "values": {"mean_charges_e": {"Y": 1.8, "Pt": -0.49, "Zn": 0.78}, "charges_of_unlike_sites_e": {"Pt1": -0.21, "Pt2": -0.59, "Pt3": -0.61, "Pt4": -0.44}, "mean_basin_volumes_Å3": {"Y": 12.1, "Pt": 18.1, "Zn": 10.0}}, "ground_state": {"method": "r²SCAN", "program": "our DFT code", "energy_above_hull_meV_per_atom": 9, "magnetic_order": "none"}, "run_times": {"this_property": ["Our DFT code, r²SCAN single point with Bader charges (12 atoms, 432 k-points): 27 s on 4 vCPUs (AMD EPYC)."]}}